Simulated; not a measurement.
{"formula": "SrPtTeO6", "space_group": "P312", "property": "lattice thermal conductivity", "of": {"temperature_K": 600}, "method": {"name": "the phonons' Boltzmann equation with three-phonon, four-phonon and isotope scattering, and wave-like tunnelling between branches, on forces from r²SCAN", "program": "The DFT code, phono3py 4.13 and FourPhonon 1.3, with our own scripts for the force constants", "known_error": "In our test of r²SCAN near 300 K on 44 crystals that are bonded in three dimensions, it lay typically 13% above single crystals' measured values and 50% above polycrystals', and one in ten was off by a factor of 2."}, "notes": ["The crystal is taken as perfectly ordered, and any mixing of its elements on one kind of site, as in a solid solution, would usually lower the conductivity, and greatly if their masses differ widely.", "The conductivity is a mean over directions, for the perfect lattice as it is at 0 K, whether or not that survives to this temperature.", "The force constants were fitted to the forces in 158 randomly displaced supercells, with Born charges found by perturbation theory with r²SCAN.", "The strongest bonds set the cubic forces' share, which says little of a loosely held atom.", "The carriers' medians are weighted by the heat that each mode carries, and that of the free path needn't be the product of the other two. These medians follow whichever modes still carry the heat, so more scattering can raise them.", "The carriers' speed along a direction is only its part that way, and the figures that name no direction are of the mean.", "Branches are counted from the lowest at each wavevector.", "The phonons' mesh has 1,089 wavevectors, and a listed mode's share of the heat is that of all its equivalent wavevectors together. The modes nearest Γ also stand for the longer waves that the mesh misses, so their shares, and those of the lowest frequencies, depend on the mesh.", "Tunnelling between branches is in the conductivity, and is left out of the shares of the heat and of the medians.", "Wavevectors q are in the reciprocal axes of the conventional cell.", "The values leave out spin–orbit coupling.", "The remaining notes are on the crystal's structure and ground state.", "In our tests on compounds of Rh, Ir, Pd, Pt or Au with oxygen or a halogen, the gap in r²SCAN was typically 30 to 50% narrower than HSE06's, which may itself be too wide."], "values": {"conductivity_W_per_m_K": 4.7, "conductivity_by_axis_W_per_m_K": {"a": 6.0, "b": 6.0, "c": 2.2}, "isotopically_pure_conductivity_W_per_m_K": 4.8, "conductivity_in_100_nm_grains_W_per_m_K": 3.7, "conductivity_by_axis_within_one_100_nm_grain_W_per_m_K": {"a": 4.8, "b": 4.8, "c": 1.7}, "frequency_below_which_heat_is_carried_in_100_nm_grains_cm-1": {"50%": 79, "90%": 210}, "percent_of_heat_by_the_lowest_three_branches_in_100_nm_grains": 75, "lattice_thermal_diffusivity_mm2_per_s": 1.8, "isochoric_heat_capacity_MJ_per_m3_K": 2.67, "heat_carriers": {"median_free_path_nm": 17, "median_speed_km_per_s": 2.6, "median_lifetime_ps": 6.9, "percent_of_heat_capacity_that_carries_half_the_heat": 2.0}, "heat_carriers_along_the_best_direction": {"median_speed_km_per_s": 2.1, "median_lifetime_ps": 6.7, "percent_of_heat_capacity_that_carries_half_the_heat": 1.2}, "heat_carriers_along_the_worst_direction": {"median_speed_km_per_s": 1.5, "median_lifetime_ps": 8.6, "percent_of_heat_capacity_that_carries_half_the_heat": 0.61}, "frequency_below_which_heat_is_carried_cm-1": {"50%": 73, "90%": 178}, "percent_of_heat_by_frequency_cm-1": {"0 to 50": 28, "50 to 100": 45, "100 to 150": 11, "150 to 200": 6, "200 to 250": 4, "250 to 300": 2, "over 300": 4}, "percent_of_heat_by_branch": {"1": 18, "2": 25, "3": 36, "4": 1, "5": 2, "6": 2, "7 to 27": 14}, "modes_that_carry_the_most_heat": [{"branch": 3, "at": "q = (1/11, 0, 0)", "equivalent_wavevectors": 6, "frequency_cm-1": 40, "speed_km_per_s": 5.8, "lifetime_ps": 31, "percent_of_heat": 7.1}, {"branch": 3, "at": "q = (1/11, 0, 1/9)", "equivalent_wavevectors": 12, "frequency_cm-1": 47, "speed_km_per_s": 5.1, "lifetime_ps": 9.5, "percent_of_heat": 3.1}, {"branch": 3, "at": "q = (1/11, 1/11, 0)", "equivalent_wavevectors": 6, "frequency_cm-1": 67, "speed_km_per_s": 5.5, "lifetime_ps": 15, "percent_of_heat": 2.4}, {"branch": 1, "at": "q = (1/11, 0, 1/9)", "equivalent_wavevectors": 12, "frequency_cm-1": 25, "speed_km_per_s": 2.7, "lifetime_ps": 23, "percent_of_heat": 2.1}, {"branch": 3, "at": "q = (2/11, 0, 1/9)", "equivalent_wavevectors": 12, "frequency_cm-1": 80, "speed_km_per_s": 5.1, "lifetime_ps": 8.4, "percent_of_heat": 2.1}, {"branch": 2, "at": "q = (1/11, 0, 1/9)", "equivalent_wavevectors": 12, "frequency_cm-1": 26, "speed_km_per_s": 2.7, "lifetime_ps": 22, "percent_of_heat": 2.0}, {"branch": 3, "at": "q = (2/11, 0, 0)", "equivalent_wavevectors": 6, "frequency_cm-1": 78, "speed_km_per_s": 5.5, "lifetime_ps": 12, "percent_of_heat": 1.8}, {"branch": 3, "at": "q = (0, 0, 1/9)", "equivalent_wavevectors": 2, "frequency_cm-1": 28, "speed_km_per_s": 4.0, "lifetime_ps": 43, "percent_of_heat": 1.8}], "heat_capacity_weighted_anharmonic_linewidth_percent_of_frequency": 1.7, "cubic_forces_at_classical_thermal_displacements_percent_of_harmonic": 19, "four_phonon_percent_of_heat_carrying_phonons_scattering": 9, "tunnelling_percent_of_conductivity": 5}, "structure": {"cell": {"a": 5.232, "c": 5.404}, "sites": [["Sr", "1a", 0, 0, 0], ["Pt", "1d", "1/3", "2/3", 0.5], ["Te", "1f", "2/3", "1/3", 0.5], ["O", "6l", 0.3734, 0.01, 0.6998]], "relaxed_in": "r²SCAN", "starting_structure": "a calculated one, made by putting other elements into a structure from the Materials Project or the Crystallography Open Database and relaxing it with the learned potential PET-OMat"}, "ground_state": {"method": "r²SCAN", "program": "dft", "energy_above_hull_meV_per_atom": 0, "magnetic_order": "none"}, "notes_on_the_results": {"notes": ["The conductivity would be 10% higher without four-phonon scattering, and 1% higher in the relaxation-time approximation.", "Our own correction for the longest sound waves, which phono3py's mesh samples poorly, gives 8% of the conductivity.", "The grains' walls are taken to scatter every phonon. The conductivity in grains includes 0.23 W/(m K) of tunnelling, which was calculated again with the walls' scattering added to the modes' widths. The values by axis within one grain include tunnelling.", "Tunnelling isn't calculated again for the mean values without four-phonon scattering and with one isotope of each element, but is held at 0.23 W/(m K).", "By the fitted force constants, the lowest optical mode at Γ is 126 cm⁻¹, moving the atoms mostly perpendicular to c, with 82% of its kinetic energy on Sr; and the lowest mode of the waves that double the cell, at A, is 57 cm⁻¹, moving the atoms mostly perpendicular to c, with 48% of its kinetic energy on Pt, 30% on Te and 23% on O. A mode can be low because its atoms are heavy, so these shares needn't show which atom is held most loosely.", "A separate calculation of its harmonic spectrum, by frozen waves, found no imaginary mode at its own wavevectors."]}, "run_times": {"this_property": ["Drawing of randomly displaced supercells: 1 s on 4 vCPUs (Intel Xeon).", "r²SCAN single point, 160 runs: from 7 s (27 atoms, 2×2×2 k-mesh) to 38 s (45 atoms, 9 k-points) on 4 vCPUs (AMD EPYC), summing to 51 min.", "r²SCAN single point, 2 runs (45 atoms, 12 k-points): 13 s each on 16 vCPUs (AMD EPYC).", "r²SCAN DFPT permittivity and Born charges with their ground state (9 atoms, 5×5×5 k-mesh, further k-points of its own for the field's response): 9 s on 16 vCPUs (AMD EPYC).", "phono3py and FourPhonon, phonon Boltzmann transport with three-phonon scattering and randomly sampled four-phonon processes, after a fit of force constants to given forces (9 atoms, 1,089 three-phonon q-points): 5.3 min on 16 vCPUs (AMD EPYC).", "Together these used 5.0 vCPU-hours."]}}